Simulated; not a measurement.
{"formula": "CuS3I", "space_group": "P1", "property": "band gap", "method": {"name": "HSE06, without phonons or spin–orbit coupling, but for the values that name the coupling", "program": "dft", "known_error": "In our tests on 80 compounds of Cu or Ag, HSE06 missed the measured gap by 0.35 eV on average, and was usually too narrow."}, "notes": ["HSE06's band edges were sought on its k-mesh, at points where the ground state's bands lie at or near their edges, and where its own levels pointed to a narrower gap. So a place that symmetry doesn't fix is usually taken from those bands, and is only rough.", "The change that spin–orbit coupling makes to the gap is from HSE06 made self-consistent with it.", "Coordinates of k are in the reciprocal axes of the conventional cell.", "The remaining notes are on the crystal's structure and ground state.", "r²SCAN binds monovalent Cu in halides too weakly against divalent Cu and the metal, by 0.3 to 0.5 eV for each Cu atom in our tests against measurement. So it makes the real CuCl, CuBr and CuI unstable, and halides with less Cu too stable."], "values": {"band_gap_eV": 2.34, "gap_type": "indirect", "valence_top_at": "zone-boundary point k = (0, 0.5, 0)", "conduction_bottom_at": "near k = (0.5, 0.27, 0.19)", "least_direct_gap_eV": 2.65, "least_direct_gap_at": "near k = (0.43, 0.46, 0.27)", "band_gap_with_spin_orbit_eV": 2.25, "least_direct_gap_with_spin_orbit_eV": 2.55}, "structure": {"cell": {"a": 4.341, "b": 5.145, "c": 6.299, "alpha": 87.62, "beta": 75.12, "gamma": 70.79}, "sites": [["Cu", "1a", 0, 0, 0], ["S", "1a", 0.1983, 0.566, 0.1309], ["S", "1a", 0.4187, 0.5902, 0.3754], ["S", "1a", 0.9061, 0.3066, 0.2697], ["I", "1a", 0.6193, 0.9432, 0.7662]], "relaxed_in": "r²SCAN+rVV10", "starting_structure": "a calculated one from the Alexandria database"}, "ground_state": {"method": "r²SCAN+rVV10", "program": "dft", "energy_above_hull_meV_per_atom": 79, "band_gap_eV": 1.55, "band_gap_with_spin_orbit_eV": 1.48, "magnetic_order": "none"}, "run_times": {"this_property": ["HSE06 single point with band energies, 2 runs (5 atoms): 6 s (36 k-points, bands at 4 k-points) and 22 s (90 k-points, bands at 10 k-points) on 16 vCPUs.", "HSE06+SOC single point with band energies (5 atoms, 36 k-points, bands at 4 k-points): 95 s on 16 vCPUs (Intel Xeon).", "Together these used 33 vCPU-minutes."]}}